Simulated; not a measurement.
{"formula": "InGeSe", "space_group": "R-3m", "property": "phonon spectrum", "method": {"name": "harmonic phonons by finite displacements in r²SCAN+rVV10", "program": "The DFT code for the forces and phonopy 4.13 for the interpolation, with our own scripts for the force constants and sums", "known_error": "In our tests of r²SCAN on insulators without moments, the highest optical frequency at Γ, without any longitudinal shift, was typically 1.3% from the measured one (91 crystals) and the entropy at 298 K 1.2% (62), with nine in ten within about 6 and 4%, but one soft polar mode was 30% too low."}, "notes": ["The force constants are from frozen waves at 8 distinct wavevectors, on a superlattice that is at least 16 Å across.", "The LO–TO splitting is from Born charges and ε∞ found by perturbation theory with r²SCAN.", "The sums over the modes are given whether or not the crystal survives to each temperature, and leave out anharmonicity and thermal expansion.", "An instability between the calculated wavevectors could be missed, as could a weak one to a uniform strain.", "The Debye temperature is that of a Debye spectrum with the same mean frequency, and can lie far from the usual one, which rests on the sound waves.", "The dispersion's lines are in the reciprocal axes of the conventional cell, and run from Γ up to the wave that doubles the primitive cell. A point with * is interpolated, which is least sure for the lowest branches, and can make a real mode imaginary. At ζ = 0 the longitudinal modes have their shift for that direction.", "Wavevectors q are in the reciprocal axes of the conventional cell."], "caution": "The crystal's structure or ground state is in some doubt; see the notes after the results.", "structure": {"cell": {"a": 4.016, "c": 35.146}, "sites": [["In", "6c", 0, 0, 0.2529], ["Ge", "6c", 0, 0, 0.1784], ["Se", "6c", 0, 0, 0.3779]], "relaxed_in": "r²SCAN+rVV10", "starting_structure": "a calculated one from the Alexandria database"}, "values": {"has_imaginary_modes": false, "highest_frequency_cm-1": 279, "optical_frequencies_at_gamma_cm-1": [37, 37, 50, 50, 84, 154, 175, 175, 176, 176, 204, 225, 268, 279, 279], "frequencies_at_zone_boundary_cm-1": {"q = (0, 0, 3/2)": [15, 15, 29, 33, 33, 51, 51, 76, 158, 175, 175, 176, 176, 203, 231, 268, 279, 279], "q = (1/2, 0, 1/2)": [48, 52, 60, 63, 75, 81, 87, 166, 166, 178, 180, 192, 196, 214, 222, 248, 261, 264], "q = (0, 1/2, 1)": [50, 51, 61, 64, 75, 83, 85, 165, 168, 178, 180, 191, 196, 213, 222, 248, 261, 264]}, "dispersion_cm-1": {"(ζ, 0, 0)": {"ζ = 0": [0, 0, 0, 37, 37, 50, 50, 84, 154, 175, 176, 176, 197, 204, 225, 268, 279, 279], "ζ = 3/8*": [50, 50, 60, 63, 76, 78, 86, 150, 162, 177, 179, 191, 198, 206, 223, 250, 264, 265], "ζ = 3/4": [41, 44, 52, 61, 71, 76, 79, 121, 150, 176, 178, 181, 201, 206, 218, 256, 267, 272], "ζ = 9/8*": [26, 26, 42, 44, 58, 58, 70, 83, 152, 175, 176, 187, 190, 198, 225, 264, 275, 278], "ζ = 3/2": [50, 51, 61, 64, 75, 83, 85, 165, 168, 178, 180, 191, 196, 213, 222, 248, 261, 264]}, "(ζ, ζ, 0)": {"ζ = 0": [0, 0, 0, 37, 37, 50, 50, 84, 154, 175, 176, 176, 197, 204, 225, 268, 279, 279], "ζ = 1/6*": [42, 56, 61, 67, 74, 78, 88, 124, 152, 179, 180, 183, 200, 206, 217, 255, 265, 268], "ζ = 1/4": [54, 61, 65, 78, 82, 84, 106, 146, 160, 185, 186, 192, 192, 199, 217, 249, 251, 266], "ζ = 1/3*": [62, 62, 70, 79, 86, 87, 112, 157, 158, 186, 187, 191, 194, 203, 204, 247, 247, 268], "ζ = 1/2": [50, 51, 61, 64, 75, 83, 85, 165, 168, 178, 180, 191, 196, 213, 222, 248, 261, 264]}, "(0, 0, ζ)": {"ζ = 0": [0, 0, 0, 37, 37, 50, 50, 84, 155, 175, 175, 176, 176, 204, 231, 268, 279, 279], "ζ = 3/8*": [5, 5, 10, 36, 36, 50, 50, 83, 156, 175, 175, 176, 176, 204, 231, 268, 279, 279], "ζ = 3/4*": [10, 10, 19, 35, 35, 50, 50, 81, 157, 175, 175, 176, 176, 204, 231, 268, 279, 279], "ζ = 9/8*": [14, 14, 26, 34, 34, 51, 51, 78, 158, 175, 175, 176, 176, 203, 231, 268, 279, 279], "ζ = 3/2": [15, 15, 29, 33, 33, 51, 51, 76, 158, 175, 175, 176, 176, 203, 231, 268, 279, 279]}}, "density_of_states": {"bin_width_cm-1": 20, "percent_of_modes": [0, 2, 11, 16, 9, 2, 1, 6, 8, 16, 10, 2, 7, 10]}, "mean_frequency_cm-1": 150, "mean_frequency_by_element_cm-1": {"In": 122, "Ge": 185, "Se": 144}, "debye_temperature_of_the_mean_frequency_K": 288, "widest_gap_cm-1": 14, "branch_groups": [{"branches": 9, "range_cm-1": [0, 168], "kinetic_energy_percent": {"In": 39, "Se": 32, "Ge": 29}}, {"branches": 6, "range_cm-1": [175, 231], "kinetic_energy_percent": {"Se": 51, "In": 36, "Ge": 13}}, {"branches": 3, "range_cm-1": [245, 279], "kinetic_energy_percent": {"Ge": 88}}], "zero_point_energy_meV_per_atom": 27.9, "vibrational_free_energy_meV_per_atom": {"50 K": 27, "100 K": 22, "200 K": -1, "298 K": -35, "600 K": -183, "1000 K": -438}, "vibrational_entropy_J_per_K_mol_atoms": {"50 K": 5.8, "100 K": 14.8, "200 K": 28.5, "298 K": 37.7, "600 K": 54.7, "1000 K": 67.3}, "isochoric_heat_capacity_J_per_K_mol_atoms": {"50 K": 9.1, "100 K": 16.8, "200 K": 22.2, "298 K": 23.6, "600 K": 24.6, "1000 K": 24.8}, "isochoric_specific_heat_at_298_K_J_per_g_K": 0.266, "mean_on_site_force_constant_N_per_m": {"In": 133, "Ge": 174, "Se": 114}, "rms_displacement_along_one_axis_at_298_K_Å": {"In": 0.115, "Ge": 0.103, "Se": 0.112}, "rms_displacement_along_one_axis_at_0_K_Å": {"In": 0.042, "Ge": 0.042, "Se": 0.045}, "rms_displacement_by_axis_at_298_K_Å": {"In": {"c": 0.119, "perpendicular to c": 0.113}, "Ge": {"c": 0.112, "perpendicular to c": 0.098}, "Se": {"c": 0.119, "perpendicular to c": 0.108}}}, "ground_state": {"method": "r²SCAN+rVV10", "program": "dft", "energy_above_hull_meV_per_atom": 6, "magnetic_order": "none"}, "notes_on_the_results": {"notes": ["The optical frequencies at Γ are without the shift of the longitudinal modes, which takes none above the highest.", "The zone's boundary is listed only where a wave doubles the cell. The softest mode there has 41% of its kinetic energy on In, 32% on Ge and 27% on Se, and moves the atoms mostly perpendicular to c. Ge moves furthest.", "The remaining notes are on the crystal's structure and ground state.", "In r²SCAN+rVV10, a gap as narrow as this crystal's is often half the real one, or less."]}, "run_times": {"this_property": ["r²SCAN+rVV10 single point (6 atoms, 512 k-points): 16 s on 4 vCPUs (AMD EPYC).", "r²SCAN+rVV10 single point, 43 runs: from 15 s (6 atoms, 512 k-points) to 83 s (24 atoms, 128 k-points) on 16 vCPUs (AMD EPYC), summing to 37 min.", "r²SCAN DFPT permittivity and Born charges with their ground state (6 atoms, 338 k-points, further k-points of its own for the field's response): 2.2 min on 4 vCPUs (AMD EPYC 9R45).", "phonopy, phonon spectrum and thermal properties from given force constants (6 atoms): 2 s on 4 vCPUs (AMD EPYC).", "phonopy, phonon density of states from given force constants (6 atoms): 2 s on 4 vCPUs (AMD EPYC).", "phonopy, phonon dispersion from given force constants (6 atoms): 1 s on 4 vCPUs (AMD EPYC).", "Together these used 9.9 vCPU-hours."]}}